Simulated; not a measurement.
{"formula": "Tl2CeP2S7", "space_group": "P2_1/c", "property": "relaxed structure and ground state", "method": {"name": "vdW-DF2", "program": "VASP 6.6.1", "in_general": "The crystal is relaxed with density functional theory in VASP, a plane-wave PAW code, using vdW-DF2, a nonlocal van der Waals functional, with spin. DFT starts from a learned potential's guess (PET-MAD or PET-OMat) where that lies near the starting structure, and from the starting structure too where the guess goes far. A few collinear magnetic orders are tried wherever a moment survives, and the relaxation keeps the starting symmetry unless such an order lowers it. All this is at 0 K, for perfectly ordered crystals, without zero-point energy, spin–orbit coupling or a Hubbard U. VASP gives the energies, forces and stresses, and our own optimiser moves the atoms and the cell, with the stress corrected for the finite cutoff.", "caveats": ["Spin–orbit coupling, which is left out, may narrow or close this gap. In our tests on 202 insulators with thallium, pooled over methods from PBE and r²SCAN to hybrids and G₀W₀, it took 0.15 eV off the gap in the median, and up to 1.0.", "A partly filled f shell can have several states, which VASP didn't search, so this one may not be the lowest. We haven't tested this functional against measurements on such crystals."]}, "notes": ["Ce's 4f electrons are in the valence. Functionals often place such levels poorly, and we haven't tested vdW-DF2 on them.", "A partly filled f shell can have several states, which VASP didn't search, so this one may not be the lowest. We haven't tested this functional against measurements on such crystals."], "structure": {"cell": {"a": 9.749, "b": 6.987, "c": 21.521, "beta": 109}, "sites": [["Tl", "4e", 0.1815, 0.011, 0.316], ["Tl", "4e", 0.2434, 0.5216, 0.4868], ["Ce", "4e", 0.3396, 0.029, 0.6535], ["P", "4e", 0.0266, 0.0109, 0.4522], ["P", "4e", 0.4383, 0.5109, 0.3342], ["S", "4e", 0.0581, 0.2365, 0.6004], ["S", "4e", 0.0868, 0.7453, 0.0982], ["S", "4e", 0.2297, 0.0039, 0.7669], ["S", "4e", 0.248, 0.0311, 0.481], ["S", "4e", 0.4147, 0.0619, 0.2176], ["S", "4e", 0.4584, 0.7416, 0.3981], ["S", "4e", 0.4859, 0.2367, 0.8916]], "relaxed_in": "vdW-DF2", "starting_structure": "a measured one from the Crystallography Open Database", "before_relaxation": {"space_group": "P2_1/c", "cell": {"a": 9.27, "b": 6.675, "c": 20.486, "beta": 108.41}, "sites": [["Tl", "4e", 0.1752, 0.008, 0.313], ["Tl", "4e", 0.2458, 0.5123, 0.4899], ["Ce", "4e", 0.3383, 0.0226, 0.6518], ["P", "4e", 0.0329, 0.0063, 0.4533], ["P", "4e", 0.4324, 0.5118, 0.3349], ["S", "4e", 0.0519, 0.2447, 0.6005], ["S", "4e", 0.0733, 0.7485, 0.0998], ["S", "4e", 0.2194, 0.0004, 0.7659], ["S", "4e", 0.2609, 0.0204, 0.4885], ["S", "4e", 0.4106, 0.0529, 0.2159], ["S", "4e", 0.4497, 0.7477, 0.3991], ["S", "4e", 0.4736, 0.238, 0.8943]]}}, "values": {"volume_Å3_per_atom": 28.88, "density_g_per_cm3": 4.0, "formation_energy_eV_per_atom": -0.851, "band_gap_eV": 0.52, "least_direct_gap_eV": 0.54, "magnetic_order": "antiferromagnetic", "net_spin_moment_μB_per_formula_unit": 0.0, "largest_atomic_spin_moment_μB": 0.99}, "measured": ["Measured at 175 K: a = 9.270 Å, b = 6.675 Å, c = 20.486 Å and β = 108.41° (McGuire et al., Chemistry of Materials, 2005; COD 4000520). The relaxed volume is 15.2% larger. In the measured cell, the relaxed fractional coordinates put every atom within 0.18 Å of its measured place."], "notes_on_the_results": {"notes": ["Relaxed Tl₂CeP₂S₇: space group P2_1/c, 48 atoms in the primitive cell, 28.88 Å³ per atom, 4.00 g/cm³", "Neighbours: Tl1 has 8 S at 3.29 to 3.82 Å [1 more S at 4.01 Å]. Tl2 has 10 S at 3.38 to 4.02 Å [2 more S at 4.69 to 4.73 Å]. Ce has 8 S at 2.97 to 3.52 Å. P1 has 3 S (1 at 2.05, 1 at 2.07 and 1 at 2.08 Å) and 1 P at 2.29 Å. P2 has 4 S (1 at 2.08, 2 at 2.09 and 1 at 2.11 Å). S1 has 1 P at 2.08 Å, 1 Ce at 2.98 Å and 3 Tl (1 at 3.38, 1 at 3.80 and 1 at 4.01 Å). S2 has 1 P at 2.07 Å, 1 Ce at 3.04 Å and 2 Tl at 3.62 and 3.69 Å. S3 and S6 have 1 P at 2.08 to 2.09 Å, 1 Ce at 2.97 to 3.02 Å and 3 Tl at 3.29 to 3.82 Å. S4 has 1 P at 2.05 Å, 3 Tl (1 at 3.40, 1 at 3.43 and 1 at 3.56 Å) and 1 Ce at 3.52 Å. S5 has 1 P at 2.11 Å, 2 Ce at 3.08 and 3.15 Å and 1 Tl at 3.59 Å. S7 has 1 P at 2.09 Å, 1 Ce at 3.01 Å and 3 Tl (1 at 3.38, 1 at 3.40 and 1 at 4.02 Å). The shortest Ce–P distance is 3.57 Å and Tl–P 3.71 Å.", "Formation energy: −0.851 eV per atom, from hcp Tl (space group P6_3/mmc), fcc Ce (space group Fm-3m), black P (space group Cmce; measured enthalpies usually start from red P or else from white P, which lies higher) and orthorhombic S₈ (space group Fddd).", "Magnetism: antiferromagnetic, with no net moment. Spins are opposed in all of the Ce–Ce pairs at 5.55 Å and in none at 6.99 Å. The spins form alternating (001) layers, 3.9 to 6.2 Å apart. The moments within atomic spheres, whose radii are about 0.4 of each atom's shortest bond and so grow with it, are Ce ±0.99 μB. A doubled cell would be over our limit of 80 atoms, so spins that are one cell apart were parallel in every start.", "This is the lowest state found from five collinear starts. On the structure to which parallel spins first relaxed, rougher runs with fewer k-points give the states these energies in meV per Ce, by the share of Ce–Ce pairs that are opposed: this order (all at 5.56 Å and all at 7.63 Å), −1.1; all at 5.56 Å and none at 7.63 Å, −0.8; none at 5.56 Å and all at 7.63 Å, −0.3; parallel, 0. With each relaxed and with the full k-points, this state lies 6.4 meV per Ce below parallel spins. The list leaves out the state without moments, which lies at +404.", "Band gap (vdW-DF2): 0.52 eV, indirect, from the zone-boundary point k = (0, 0.5, 0) to the zone-boundary point k = (0.5, 0, 0). The least direct gap is 0.54 eV, at the zone-boundary point k = (0.5, 0, 0). Spin–orbit coupling, which is left out, may narrow or close this gap. In our tests on 202 insulators with thallium, pooled over methods from PBE and r²SCAN to hybrids and G₀W₀, it took 0.15 eV off the gap in the median, and up to 1.0. Here k is in the reciprocal axes of the conventional cell."]}, "run_times": {"this_calculation": ["The learned potential PET-MAD, first guess at the structure, which DFT may not use (48 atoms): 18 s on 4 vCPUs (AMD EPYC).", "VASP, vdW-DF2 single point, 7 runs (48 atoms): from 13 min (8 k-points, light settings) to 3.0 h (32 k-points, spin-polarised) on 32 vCPUs, summing to 4.9 h.", "The learned potential PET-OMat, finite-difference Hessian to precondition DFT's relaxation, 3 runs (48 atoms): 12 to 22 s each on 4 vCPUs, summing to 49 s.", "VASP, vdW-DF2 relaxation, 3 runs (48 atoms, spin-polarised): from 3.6 h (18 k-points, 3 steps) to 7.3 h (8 k-points, 8 steps) on 32 vCPUs (AMD EPYC), summing to 15 h.", "VASP, vdW-DF2 single point with band energies (48 atoms, 18 k-points, bands at 65 k-points, spin-polarised): 2.0 h on 32 vCPUs (Intel Xeon).", "Together these used 698 vCPU-hours."]}}